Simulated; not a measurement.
{"material": "Ge/Si₀.₄₆₈₇₅Ge₀.₄₆₈₇₅Sn₀.₀₆₂₅ on Ge(001)", "family": "junctions of silicon, germanium and tin", "design": {"substrate": "Ge", "face": "001", "first": "Ge", "second": "Si0.46875Ge0.46875Sn0.0625"}, "junction": "Ge/Si₀.₄₆₈₇₅Ge₀.₄₆₈₇₅Sn₀.₀₆₂₅ on Ge(001)", "substrate": "Ge", "face": "001", "method": "VASP. Each layer is strained to the substrate's lattice and relaxed in r²SCAN+rVV10. Its band edges are HSE06's, plus the shift that spin–orbit coupling gives the valence edge in r²SCAN. A superlattice of the two, relaxed in r²SCAN, lines them up. An alloy's conduction edge is the centre of its lowest unfolded valley. Its valence edge comes from the centre of its cell's three top levels, split again by the standard three-band formula, with its parents' calculated splitting under this strain and the cell's own strength of spin–orbit coupling.", "check_against_measurements": {"summary": "Against 19 measured junctions on (001), the barrier for holes missed by 0.10 eV on average, which passed narrowly. Most were measured by only one laboratory each, 17 have pure silicon as one side, and only three differ in tin, by up to 10%. The four barriers for electrons all join silicon to alloys with at most 35% germanium, so those in germanium-rich or tin alloys are unchecked, as are junctions of germanium with its tin alloys, the (110) face and the gaps.", "properties": {"barrier for holes": {"bar": "met", "least_change_taken_as_resolved": "0.2 eV"}, "barrier for electrons": {"bar": "missed, with only four measured junctions against the six needed, though those were 0.05 eV off on average", "least_change_taken_as_resolved": "0.2 eV"}}}, "limits": "The atoms are at rest and the interfaces abrupt. Each layer is taken as coherent and uniform, whether or not it could be grown so. This method's gaps are mostly too small, by up to about 0.3 eV in cubic III–V compounds, 0.5 in cubic II–VI ones and 0.9 in ZnO, so it can close a narrow gap that is really open. Against the centre of the top levels in cells of 256 atoms, in r²SCAN without spin–orbit coupling, an alloy's valence edge was mostly within 0.04 eV, but up to 0.12 too low in alloys of very unlike anions, whose highest, partly localised level lay up to 0.18 above it. The small cell also mixes the valleys, so the conduction edge can lie 0.3 eV above the cell's lowest level, and is then uncertain by about 0.1.", "definition": "A barrier is the step in energy that a carrier meets in passing from the first layer into the second, as the mean of the superlattice's two interfaces. For electrons it is the second layer's conduction edge less the first's, and for holes the first layer's valence edge less the second's.", "barriers_eV": {"HSE06": {"electrons": -0.208, "holes": 0.217}, "HSE06 with spin–orbit coupling": {"electrons": -0.208, "holes": 0.268}}, "alignment_as_calculated": "of type II, with electrons in the second layer and holes in the first, whose edges lie 0.51 eV apart", "first_layer": {"material": "Ge", "cell": "four atoms", "unstrained_a_by_Vegards_law_A": 5.65, "mean_strain_in_plane_percent": 0.0, "strain_along_growth_axis_percent": 0.0, "mean_tensile_stress_in_plane_GPa": -0.0, "mean_bond_lengths_A": {"Ge–Ge": 2.447}, "band_gap_eV": {"HSE06": 0.812, "HSE06 with spin–orbit coupling": 0.716}, "HSE06_valleys_above_conduction_edge_eV": {"L": [-0.0, -0.0, 0.0, 0.0], "Γ": [0.09], "Δ": [0.24, 0.24, 0.24], "X": [0.44, 0.44, 0.44]}, "r2SCAN_splitting_of_top_two_valence_bands_eV": 0.0, "structure_before_relaxing": {"cell_A": [[3.995, 0.0, 0.0], [0.0, 3.995, 0.0], [0.0, 0.0, 5.65]], "symbols": ["Ge", "Ge", "Ge", "Ge"], "positions_A": [[0.0, 0.0, 0.706], [1.998, 0.0, 2.119], [1.998, 1.998, 3.531], [0.0, 1.998, 4.944]]}, "structure_after_relaxing": {"cell_A": [[3.995, 0.0, 0.0], [0.0, 3.995, 0.0], [0.0, 0.0, 5.65]], "symbols": ["Ge", "Ge", "Ge", "Ge"], "positions_A": [[0.0, 0.0, 0.706], [1.998, 0.0, 2.119], [1.998, 1.998, 3.531], [0.0, 1.998, 4.944]]}}, "second_layer": {"material": "Si0.46875Ge0.46875Sn0.0625", "cell": "one special quasirandom structure of 32 atoms", "unstrained_a_by_Vegards_law_A": 5.603, "mean_strain_in_plane_percent": 0.84, "strain_along_growth_axis_percent": -0.84, "mean_tensile_stress_in_plane_GPa": 1.5, "mean_bond_lengths_A": {"Ge–Ge": 2.456, "Ge–Sn": 2.586, "Si–Ge": 2.415, "Si–Si": 2.378, "Si–Sn": 2.545}, "band_gap_eV": {"HSE06": 0.821, "HSE06 with spin–orbit coupling": 0.776}, "HSE06_valleys_above_conduction_edge_eV": {"Δ": [0.19, 0.2, 0.0], "X": [0.27, 0.29, 0.11], "L": [0.38, 0.38, 0.36, 0.36], "Γ": [1.13]}, "splitting_of_top_two_valence_bands_from_its_parents_under_this_strain_eV": 0.082, "small_cells_own_highest_level_above_the_valence_edge_eV": -0.019, "structure_before_relaxing": {"cell_A": [[7.99, 0.0, 0.0], [0.0, 7.99, 0.0], [0.0, 0.0, 11.118]], "symbols": ["Si", "Ge", "Si", "Si", "Si", "Ge", "Ge", "Ge", "Si", "Si", "Ge", "Si", "Si", "Si", "Si", "Ge", "Ge", "Sn", "Ge", "Si", "Ge", "Ge", "Si", "Ge", "Ge", "Si", "Si", "Si", "Ge", "Sn", "Ge", "Ge"], "positions_A": [[0.0, 0.0, 0.695], [1.998, 0.0, 2.085], [1.998, 1.998, 3.474], [0.0, 1.998, 4.864], [0.0, 0.0, 6.254], [1.998, 0.0, 7.644], [1.998, 1.998, 9.034], [0.0, 1.998, 10.423], [0.0, 3.995, 0.695], [1.998, 3.995, 2.085], [1.998, 5.993, 3.474], [0.0, 5.993, 4.864], [0.0, 3.995, 6.254], [1.998, 3.995, 7.644], [1.998, 5.993, 9.034], [0.0, 5.993, 10.423], [3.995, 0.0, 0.695], [5.993, 0.0, 2.085], [5.993, 1.998, 3.474], [3.995, 1.998, 4.864], [3.995, 0.0, 6.254], [5.993, 0.0, 7.644], [5.993, 1.998, 9.034], [3.995, 1.998, 10.423], [3.995, 3.995, 0.695], [5.993, 3.995, 2.085], [5.993, 5.993, 3.474], [3.995, 5.993, 4.864], [3.995, 3.995, 6.254], [5.993, 3.995, 7.644], [5.993, 5.993, 9.034], [3.995, 5.993, 10.423]]}, "structure_after_relaxing": {"cell_A": [[7.99, 0.0, 0.0], [0.0, 7.99, 0.0], [0.0, 0.0, 11.112]], "symbols": ["Si", "Ge", "Si", "Si", "Si", "Ge", "Ge", "Ge", "Si", "Si", "Ge", "Si", "Si", "Si", "Si", "Ge", "Ge", "Sn", "Ge", "Si", "Ge", "Ge", "Si", "Ge", "Ge", "Si", "Si", "Si", "Ge", "Sn", "Ge", "Ge"], "positions_A": [[0.108, -0.0, 0.646], [1.965, 0.034, 2.107], [1.985, 2.013, 3.473], [0.061, 2.009, 4.879], [0.004, -0.0, 6.201], [1.969, -0.03, 7.612], [1.981, 2.043, 8.974], [0.006, 2.007, 10.452], [0.004, 3.994, 0.756], [1.97, 3.968, 2.108], [1.984, 5.983, 3.47], [0.005, 5.98, 4.88], [0.127, 3.997, 6.172], [1.965, 4.026, 7.61], [1.981, 5.95, 8.976], [0.067, 5.978, 10.451], [3.883, -0.0, 0.647], [6.016, -0.029, 2.104], [6.007, 2.113, 3.572], [3.939, 2.013, 4.829], [3.996, -0.0, 6.194], [6.026, 0.03, 7.622], [6.008, 1.914, 9.099], [3.99, 2.007, 10.394], [3.995, 3.993, 0.752], [6.024, 4.022, 2.117], [6.007, 5.873, 3.575], [3.992, 5.976, 4.829], [3.863, 3.997, 6.177], [6.017, 3.969, 7.614], [6.008, 6.075, 9.098], [3.931, 5.978, 10.394]]}}, "superlattice_before_relaxing": {"cell_A": [[7.99, 0.0, 0.0], [0.0, 7.99, 0.0], [0.0, 0.0, 33.617]], "symbols": ["Ge", "Ge", "Ge", "Ge", "Ge", "Ge", "Ge", "Ge", "Ge", "Ge", "Ge", "Ge", "Ge", "Ge", "Ge", "Ge", "Ge", "Ge", "Ge", "Ge", "Ge", "Ge", "Ge", "Ge", "Ge", "Ge", "Ge", "Ge", "Ge", "Ge", "Ge", "Ge", "Ge", "Ge", "Ge", "Ge", "Ge", "Ge", "Ge", "Ge", "Ge", "Ge", "Ge", "Ge", "Ge", "Ge", "Ge", "Ge", "Si", "Ge", "Si", "Si", "Si", "Ge", "Ge", "Ge", "Si", "Si", "Ge", "Si", "Si", "Si", "Si", "Ge", "Ge", "Sn", "Ge", "Si", "Ge", "Ge", "Si", "Ge", "Ge", "Si", "Si", "Si", "Ge", "Sn", "Ge", "Ge", "Si", "Ge", "Si", "Si", "Si", "Si", "Ge", "Si", "Ge", "Sn", "Ge", "Si", "Ge", "Si", "Si", "Si"], "positions_A": [[7.99, 7.99, 0.706], [1.998, 7.99, 2.119], [1.998, 1.998, 3.531], [7.99, 1.998, 4.944], [7.99, 7.99, 6.356], [1.998, 7.99, 7.769], [1.998, 1.998, 9.181], [7.99, 1.998, 10.594], [7.99, 7.99, 12.006], [1.998, 7.99, 13.419], [1.998, 1.998, 14.831], [7.99, 1.998, 16.244], [7.99, 3.995, 0.706], [1.998, 3.995, 2.119], [1.998, 5.993, 3.531], [7.99, 5.993, 4.944], [7.99, 3.995, 6.356], [1.998, 3.995, 7.769], [1.998, 5.993, 9.181], [7.99, 5.993, 10.594], [7.99, 3.995, 12.006], [1.998, 3.995, 13.419], [1.998, 5.993, 14.831], [7.99, 5.993, 16.244], [3.995, 7.99, 0.706], [5.993, 7.99, 2.119], [5.993, 1.998, 3.531], [3.995, 1.998, 4.944], [3.995, 7.99, 6.356], [5.993, 7.99, 7.769], [5.993, 1.998, 9.181], [3.995, 1.998, 10.594], [3.995, 7.99, 12.006], [5.993, 7.99, 13.419], [5.993, 1.998, 14.831], [3.995, 1.998, 16.244], [3.995, 3.995, 0.706], [5.993, 3.995, 2.119], [5.993, 5.993, 3.531], [3.995, 5.993, 4.944], [3.995, 3.995, 6.356], [5.993, 3.995, 7.769], [5.993, 5.993, 9.181], [3.995, 5.993, 10.594], [3.995, 3.995, 12.006], [5.993, 3.995, 13.419], [5.993, 5.993, 14.831], [3.995, 5.993, 16.244], [0.108, 7.99, 17.596], [1.965, 0.034, 19.057], [1.985, 2.013, 20.423], [0.061, 2.009, 21.829], [0.004, 7.99, 23.151], [1.969, 7.961, 24.562], [1.981, 2.043, 25.924], [0.006, 2.007, 27.402], [0.004, 3.994, 17.706], [1.97, 3.968, 19.058], [1.984, 5.983, 20.42], [0.005, 5.98, 21.83], [0.127, 3.997, 23.122], [1.965, 4.026, 24.56], [1.981, 5.95, 25.926], [0.067, 5.978, 27.401], [3.883, 7.99, 17.597], [6.016, 7.962, 19.054], [6.007, 2.113, 20.522], [3.939, 2.013, 21.779], [3.996, 7.99, 23.144], [6.026, 0.03, 24.572], [6.008, 1.914, 26.049], [3.99, 2.007, 27.344], [3.995, 3.993, 17.702], [6.024, 4.022, 19.067], [6.007, 5.873, 20.525], [3.992, 5.976, 21.779], [3.863, 3.997, 23.127], [6.017, 3.969, 24.564], [6.008, 6.075, 26.048], [3.931, 5.978, 27.344], [0.108, 7.99, 28.708], [1.965, 0.034, 30.169], [1.985, 2.013, 31.535], [0.061, 2.009, 32.941], [0.004, 3.994, 28.817], [1.97, 3.968, 30.169], [1.984, 5.983, 31.531], [0.005, 5.98, 32.941], [3.883, 7.99, 28.708], [6.016, 7.962, 30.166], [6.007, 2.113, 31.634], [3.939, 2.013, 32.891], [3.995, 3.993, 28.814], [6.024, 4.022, 30.179], [6.007, 5.873, 31.636], [3.992, 5.976, 32.891]]}, "superlattice_after_relaxing": {"cell_A": [[7.99, 0.0, 0.0], [0.0, 7.99, 0.0], [0.0, 0.0, 33.617]], "symbols": ["Ge", "Ge", "Ge", "Ge", "Ge", "Ge", "Ge", "Ge", "Ge", "Ge", "Ge", "Ge", "Ge", "Ge", "Ge", "Ge", "Ge", "Ge", "Ge", "Ge", "Ge", "Ge", "Ge", "Ge", "Ge", "Ge", "Ge", "Ge", "Ge", "Ge", "Ge", "Ge", "Ge", "Ge", "Ge", "Ge", "Ge", "Ge", "Ge", "Ge", "Ge", "Ge", "Ge", "Ge", "Ge", "Ge", "Ge", "Ge", "Si", "Ge", "Si", "Si", "Si", "Ge", "Ge", "Ge", "Si", "Si", "Ge", "Si", "Si", "Si", "Si", "Ge", "Ge", "Sn", "Ge", "Si", "Ge", "Ge", "Si", "Ge", "Ge", "Si", "Si", "Si", "Ge", "Sn", "Ge", "Ge", "Si", "Ge", "Si", "Si", "Si", "Si", "Ge", "Si", "Ge", "Sn", "Ge", "Si", "Ge", "Si", "Si", "Si"], "positions_A": [[7.988, 7.987, 0.64], [1.999, 7.982, 2.067], [1.999, 1.981, 3.508], [7.989, 1.99, 4.922], [7.988, 7.99, 6.345], [1.999, 7.99, 7.759], [2.0, 1.996, 9.178], [7.988, 1.993, 10.59], [7.992, 7.992, 12.02], [1.993, 7.995, 13.45], [1.99, 2.037, 14.834], [8.002, 2.035, 16.286], [8.01, 3.991, 0.708], [1.999, 3.998, 2.134], [1.999, 6.005, 3.518], [7.984, 5.999, 4.922], [7.99, 3.995, 6.336], [1.999, 3.996, 7.758], [2.0, 5.995, 9.178], [7.989, 6.0, 10.59], [7.982, 3.997, 11.99], [1.992, 3.996, 13.385], [1.99, 5.96, 14.825], [8.015, 5.963, 16.288], [3.995, 7.987, 0.627], [5.988, 7.995, 2.067], [5.99, 1.99, 3.505], [3.995, 1.99, 4.925], [3.997, 7.99, 6.346], [5.992, 7.991, 7.759], [5.992, 1.994, 9.174], [4.0, 1.994, 10.598], [3.997, 7.992, 12.031], [6.001, 7.991, 13.452], [6.005, 2.014, 14.855], [3.989, 2.037, 16.243], [3.971, 3.991, 0.696], [5.988, 3.987, 2.094], [5.99, 5.997, 3.494], [4.0, 5.999, 4.925], [3.996, 3.994, 6.337], [5.992, 3.995, 7.758], [5.992, 5.997, 9.174], [3.999, 6.0, 10.597], [4.006, 3.997, 12.003], [6.001, 4.001, 13.428], [6.005, 5.984, 14.867], [3.976, 5.962, 16.245], [0.08, 7.996, 17.571], [1.964, 0.032, 19.017], [1.982, 2.005, 20.413], [0.068, 2.007, 21.837], [0.005, 7.991, 23.158], [1.967, 7.959, 24.567], [1.979, 2.042, 25.929], [0.01, 2.002, 27.415], [0.004, 3.998, 17.722], [1.967, 3.976, 19.073], [1.982, 5.995, 20.419], [0.008, 5.984, 21.837], [0.131, 3.997, 23.127], [1.963, 4.026, 24.565], [1.979, 5.949, 25.93], [0.073, 5.98, 27.414], [3.917, 7.996, 17.582], [6.022, 7.97, 19.076], [6.01, 2.117, 20.545], [3.932, 2.011, 21.782], [3.995, 7.991, 23.151], [6.027, 0.031, 24.58], [6.01, 1.91, 26.061], [3.986, 2.002, 27.351], [3.997, 3.998, 17.732], [6.028, 4.019, 19.088], [6.01, 5.874, 20.536], [3.991, 5.98, 21.782], [3.86, 3.998, 23.13], [6.018, 3.967, 24.571], [6.01, 6.077, 26.059], [3.925, 5.98, 27.349], [0.12, 7.988, 28.732], [1.967, 0.032, 30.217], [1.987, 2.038, 31.571], [0.032, 2.027, 32.934], [0.005, 3.992, 28.825], [1.972, 3.962, 30.171], [1.987, 5.949, 31.562], [-0.013, 5.955, 32.936], [3.869, 7.988, 28.722], [6.011, 7.954, 30.163], [5.997, 2.11, 31.619], [3.958, 2.028, 32.917], [3.992, 3.992, 28.813], [6.018, 4.021, 30.175], [5.997, 5.868, 31.634], [4.003, 5.954, 32.92]]}, "run_times": ["r²SCAN+rVV10 relaxation of a strained layer in VASP, 2 runs (4 to 32 atoms): 76 to 1,321 s each on 16 vCPUs (AMD EPYC, Intel Xeon).", "r²SCAN and HSE06 levels of a strained layer in VASP, 2 runs (4 to 32 atoms): 237 to 1,902 s each on 16 vCPUs (AMD EPYC, Intel Xeon).", "r²SCAN levels of a strained layer, without and with spin–orbit coupling, in VASP, 2 runs (4 to 32 atoms): 44 to 455 s each on 16 vCPUs (AMD EPYC).", "r²SCAN relaxation of the superlattice in VASP (96 atoms): 1,275 s on 60 vCPUs (AMD EPYC)."]}